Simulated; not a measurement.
{"formula": "La2PdAu3Ge4", "space_group": "P-4m2", "property": "plasma frequency and Fermi velocity", "method": {"name": "r²SCAN", "program": "The DFT code and BoltzTraP2 26.3.1", "known_error": "In our tests on 28 metals, its plasma frequencies missed the measured ones by 13% in the median and were mostly too high, most of all in the magnets Fe and FeSn, at 1.7 and 2.6 times the measured."}, "notes": ["BoltzTraP2 interpolated the bands from 1650 irreducible k-points. The sums over the Fermi surface are at 300 K, without spin–orbit coupling. The plasma frequency is Drude's, unscreened. All electrons are taken to have one mean free path λ, which isn't calculated. Correlations that make electrons heavier are left out."], "values": {"plasma_frequency_eV": 4.13, "rms_fermi_velocity_1e5_m_per_s": 5.73, "resistivity_times_mean_free_path_1e-16_ohm_m2": 18.0, "lowest_plasma_frequency_eV": 3.28, "highest_plasma_frequency_eV": 4.5, "resistivity_times_mean_free_path_along_best_axis_1e-16_ohm_m2": 15.1, "resistivity_times_mean_free_path_along_worst_axis_1e-16_ohm_m2": 28.9}, "structure": {"cell": {"a": 4.445, "c": 10.468}, "sites": [["La", "2g", 0, 0.5, 0.2443], ["Pd", "1a", 0, 0, 0], ["Au", "1b", 0.5, 0.5, 0], ["Au", "2g", 0, 0.5, 0.6312], ["Ge", "1c", 0.5, 0.5, 0.5], ["Ge", "1d", 0, 0, 0.5], ["Ge", "2g", 0, 0.5, 0.8728]], "relaxed_in": "r²SCAN", "starting_structure": "a calculated one from the Alexandria database"}, "ground_state": {"method": "r²SCAN", "program": "dft", "energy_above_hull_meV_per_atom": 18, "magnetic_order": "none"}, "notes_on_the_results": {"notes": ["The plasma frequency is 4.50 eV in the ab plane and 3.28 along c, with a root mean square of 4.13. On their own k-mesh, these sums have 0.41 states per eV and atom at the Fermi level.", "The resistivity times λ is 15.1 × 10⁻¹⁶ Ω m² in the ab plane and 28.9 along c, with a harmonic mean of 18.0."]}, "run_times": {"this_property": ["r²SCAN single point with band energies (10 atoms, 256 k-points, bands at 50 k-points): 25 s on 4 vCPUs (AMD EPYC).", "r²SCAN single point with band energies, 9 runs (10 atoms, 256 k-points): from 11 s (bands at 105 k-points) to 42 s (bands at 825 k-points) on 16 vCPUs (AMD EPYC), summing to 4.6 min.", "BoltzTraP2, band interpolation and Boltzmann transport, 5 runs (10 atoms, 5 bands): from 5 s (50 irreducible k-points) to 19 s (1,650 irreducible k-points) on 4 vCPUs (Intel Xeon), summing to 43 s.", "Together these used 78 vCPU-minutes."]}}